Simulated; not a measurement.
{"formula": "Hf2Mo3Si4", "space_group": "P2_1/c", "property": "electric field gradients and quadrupole couplings", "method": {"name": "r²SCAN", "program": "dft", "known_error": "In our tests on 74 crystals, 83 quadrupole couplings of various elements lay typically 10% from the measured ones, and within 25% four times in five, though small ones can be far off."}, "notes": ["The gradients are for atoms at rest. Vzz is the tensor's principal value of largest size. A coupling is the size of eQVzz/h, for the isotope's tabulated quadrupole moment Q (Stone, IAEA, INDC(NDS)-0833, 2021). A site's number counts its element's sites in the structure's order.", "Spin–orbit coupling is left out, which can move the gradients at and beside Hf. In our tests it moved some heavy elements' by next to nothing, and Bi's in Bi₂Se₃ by over half."], "caution": "Some of these results are doubtful; see the notes after them.", "structure": {"cell": {"a": 6.683, "b": 6.708, "c": 6.54, "beta": 109.23}, "sites": [["Hf", "4e", 0.307, 0.1695, 0.4368], ["Mo", "2a", 0, 0, 0], ["Mo", "4e", 0.2594, 0.6638, 0.2498], ["Si", "4e", 0.0007, 0.6314, 0.869], ["Si", "4e", 0.4158, 0.5413, 0.6386]], "relaxed_in": "r²SCAN", "starting_structure": "a calculated one from the Alexandria database"}, "values": {"sites": {"Hf": {"Vzz_1e21_V_per_m2": -3.28, "asymmetry": 0.33, "Vzz_axis": "at 52° to its shortest bond (to Si)", "isotope": "177Hf", "quadrupole_coupling_size_MHz": 267, "highest_NQR_line_MHz": 56.6}, "Mo1": {"Vzz_1e21_V_per_m2": 2.38, "asymmetry": 0.91, "isotope": "95Mo", "quadrupole_coupling_size_MHz": 1.27, "highest_NQR_line_MHz": 0.34}, "Mo2": {"Vzz_1e21_V_per_m2": 5.37, "asymmetry": 0.84, "isotope": "95Mo", "quadrupole_coupling_size_MHz": 2.86, "highest_NQR_line_MHz": 0.776}, "Si1": {"Vzz_1e21_V_per_m2": 1.96, "asymmetry": 0.97}, "Si2": {"Vzz_1e21_V_per_m2": -2.94, "asymmetry": 0.4}}}, "ground_state": {"method": "r²SCAN", "program": "dft", "energy_above_hull_meV_per_atom": 14, "magnetic_order": "none"}, "notes_on_the_results": {"notes": ["At Mo1, Mo2, Si1 and Si2, a coarser mesh of k-points may change the gradient by up to a quarter, or by 0.04 × 10²¹ V/m² where it is small.", "Where the asymmetry is near 1, Vzz's sign and axis say little.", "The remaining notes are on the crystal's structure and ground state.", "The crystal lies 14 meV per atom above another structure of this formula, one from the Materials Project in space group Pnma."]}, "run_times": {"this_property": ["r²SCAN single point with electric field gradients, 2 runs (18 atoms): 21 s (336 k-points) and 57 s (672 k-points) on 16 vCPUs."]}}